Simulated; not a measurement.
{"material": "a (110) superlattice of rutile TiO₂ and SnO₂, with 2 and 2 planes of cations in turn, stress-free", "wanted": "its energy against competing phases", "series": ["a (110) superlattice of rutile TiO₂ and SnO₂, stress-free: the number of planes of each changes", "a (110) superlattice of rutile TiO₂ and another oxide, with 2 and 2 planes of cations in turn, stress-free: that oxide changes", "a (hkl) superlattice of rutile TiO₂ and SnO₂, with 2 and 2 planes of cations in turn, stress-free: the layers' plane changes"], "method": "Plane-wave PAW DFT in VASP 6.6.1 (a patched build, r10), at 0 K and without spin, in a neutral periodic cell, Ti₈Sn₈O₃₂. It has a cutoff of 600 eV, mostly the GW potentials, a correction for Pulay stress, and 6 k-points, moved a quarter of a step off Γ. The learned potential PET-MAD searched for distortions from 34 shaken starts, and PBEsol relaxed its lowest 3 minima and went on from the lowest. Each functional relaxed the atoms and the lattice itself, and went on downhill wherever a vibration at Γ was unstable, alone or with a strain, whose stiffness was taken from the learned potential. So only distortions with this cell's period were tried. Each other phase has its own search and relaxations, in a cell and on a k-mesh of its own. HSE06's energies are for the r²SCAN+rVV10 structures, as PBEsol's on a fine k-mesh plus the hybrid's change from it on a coarse one.", "definitions": "A formula unit is that of the undoped host, TiO₂, with its share of any added or missing atoms. Energies have no zero-point or thermal part, and no surfaces. A cell's framework is the bonds of the cations on Ti's sites, up to 1.3 times each one's mean length. The cell counts as its phase while it keeps most of the ideal framework's bonds, gains few others, and keeps roughly its shape, so it may be tilted, distorted, or rebuilt around a dopant. Coordinations are Hoppe's effective ones. Other compounds of these elements, which weren't tried, may lie lower.", "known_errors": ["Against measurements, where the first method is judged by marks that were set beforehand.", "The enthalpy from undoped rutile to anatase, brookite and α-PbO₂-type TiO₂, in r²SCAN+rVV10, PBEsol, the LDA and HSE06: 3 changes are off by 169%, 287%, 240% and 305% of their mean size (mark 50%); the sign is right in 0, 0, 0 and 0 of 3 (mark 100%). That misses.", "No superlattice has a check against measurements.", "No energy of splitting has a check against measurements.", "In four cases, finer k-meshes moved these energies by up to 1.5 meV per formula unit (6% of that difference), and HSE06's by up to 4 meV (1% of that one).", "The learned potential slightly favours polar forms. Of the first 135 cells that were searched again from another seed, two ended lower, by 1 and 4 meV per formula unit. "], "a_formula_unit_could_split_into": {"rutile TiO₂": 0.5, "rutile SnO₂": 0.5}, "its energy over the compounds into which it could split, in meV per formula unit": {"r²SCAN+rVV10": 91.1, "PBEsol": 94.3, "LDA": 107.7, "HSE06": 86.0, "methods_agree_on_the_sign": "yes"}, "each_phase_in_r²SCAN+rVV10": {"rutile": {"space_group": "P-1", "a_b_c_A": [4.685, 4.691, 3.084], "volume_per_formula_unit_A3": 33.89, "mean_bond_A_and_coordination": {"Ti": [1.952, 5.3], "Sn": [2.038, 6.0]}, "framework's_bonds": {"ideal": 96, "lost": 0, "new": 0}, "largest_shift_from_an_ideal_site_A": 0.22, "HSE06_gap_eV": 3.58}, "rutile TiO₂": {"space_group": "P4_2/mnm", "a_b_c_A": [4.584, 4.584, 2.951], "volume_per_formula_unit_A3": 31.0, "mean_bond_A_and_coordination": {"Ti": [1.954, 6.0]}, "framework's_bonds": {"ideal": 48, "lost": 0, "new": 0}, "largest_shift_from_an_ideal_site_A": 0.0, "HSE06_gap_eV": 3.4}, "rutile SnO₂": {"space_group": "P4_2/mnm", "a_b_c_A": [4.747, 4.747, 3.201], "volume_per_formula_unit_A3": 36.07, "mean_bond_A_and_coordination": {"Sn": [2.061, 6.0]}, "framework's_bonds": {"ideal": 48, "lost": 0, "new": 0}, "largest_shift_from_an_ideal_site_A": 0.01, "HSE06_gap_eV": 2.91}}, "run_times": ["a search with the learned potential PET-MAD, 3 runs (24 to 48 atoms): 56 to 230 s each on 16 vCPUs (AMD EPYC, Intel Xeon).", "PBEsol relaxation in VASP, 4 runs (48 atoms): 675 to 1,429 s each on 32 vCPUs (AMD EPYC).", "PBEsol forces on displaced atoms in VASP, 5 runs (48 atoms): 3,431 to 4,535 s each on 32 vCPUs (AMD EPYC).", "r²SCAN+rVV10 relaxation in VASP, 2 runs (48 atoms): 1,403 to 2,630 s each on 32 vCPUs (AMD EPYC).", "PBEsol permittivity and Born charges by perturbation theory in VASP, 2 runs (48 atoms): 2,449 to 3,779 s each on 32 vCPUs (AMD EPYC).", "r²SCAN+rVV10 forces on displaced atoms in VASP, 5 runs (48 atoms): 1,397 to 2,710 s each on 32 vCPUs (AMD EPYC, Intel Xeon).", "r²SCAN+rVV10 relaxation under constant forces in VASP (48 atoms): 1,193 s on 32 vCPUs (AMD EPYC).", "r²SCAN+rVV10 levels on a fine mesh in VASP (48 atoms): 971 s on 32 vCPUs (AMD EPYC).", "PBEsol relaxation under constant forces in VASP (48 atoms): 669 s on 32 vCPUs (AMD EPYC).", "PBEsol levels on a fine mesh in VASP, 2 runs (48 atoms): 717 to 729 s each on 32 vCPUs (AMD EPYC).", "LDA relaxation in VASP (48 atoms): 1,020 s on 32 vCPUs (AMD EPYC).", "LDA forces on displaced atoms in VASP, 3 runs (48 atoms): 682 to 2,615 s each on 32 vCPUs (AMD EPYC).", "LDA permittivity and Born charges by perturbation theory in VASP (48 atoms): 3,855 s on 32 vCPUs (AMD EPYC).", "LDA relaxation under constant forces in VASP (48 atoms): 949 s on 32 vCPUs (AMD EPYC).", "LDA levels on a fine mesh in VASP (48 atoms): 463 s on 32 vCPUs (Intel Xeon).", "HSE06 single point in VASP, 3 runs (24 to 48 atoms): 648 to 1,440 s each on 32 vCPUs (AMD EPYC, Intel Xeon).", "dielectric-dependent hybrid single point in VASP (48 atoms): 1,623 s on 32 vCPUs (AMD EPYC).", "PBEsol relaxation in VASP, 6 runs (24 atoms): 154 to 585 s each on 16 vCPUs (AMD EPYC, Intel Xeon).", "PBEsol forces on displaced atoms in VASP, 9 runs (24 atoms): 512 to 931 s each on 16 vCPUs (AMD EPYC, Intel Xeon).", "r²SCAN+rVV10 relaxation in VASP, 3 runs (24 atoms): 811 to 1,492 s each on 16 vCPUs (AMD EPYC).", "PBEsol permittivity and Born charges by perturbation theory in VASP, 2 runs (24 atoms): 1,226 to 1,533 s each on 16 vCPUs (AMD EPYC).", "r²SCAN+rVV10 forces on displaced atoms in VASP, 4 runs (24 atoms): 730 to 854 s each on 16 vCPUs (Intel Xeon).", "LDA relaxation in VASP, 2 runs (24 atoms): 320 to 877 s each on 16 vCPUs (AMD EPYC).", "LDA forces on displaced atoms in VASP, 2 runs (24 atoms): 286 to 532 s each on 16 vCPUs (AMD EPYC, Intel Xeon).", "PBEsol levels on a fine mesh in VASP, 2 runs (24 atoms): 229 to 295 s each on 16 vCPUs (AMD EPYC, Intel Xeon)."]}